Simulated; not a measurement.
{"formula": "Ba2HfTiO6", "space_group": "P4mm", "property": "point defect", "of": {"defect": "F on O's site", "site": ["O", "1b", 0.5, 0.5, 0.9613]}, "method": {"name": "HSE06 supercell at one k-point, with the atoms held where r²SCAN left them after a search in PBEsol, and corrected for its size", "program": "VASP 6.6.1, with our DFT code for the band gap and the permittivities, and pydefect 0.10.1 for the correction"}, "notes": ["Charges from +1 to −1 were calculated, in a supercell of 80 atoms whose images lie 11.5 Å apart. There, at one mean-value k-point, away from Γ, VASP relaxed nine defect structures with PBEsol, and then, with r²SCAN, the best at each charge that the defect held. A relaxation stops, often at its first step in the second functional, once it is predicted to gain under 4 meV more in the first or 8 meV in the second, and that gain is counted. One that runs out of steps may have up to 50 meV left. The size correction (after Kumagai and Oba) uses a static permittivity of 24 to 56 by axis. Of three sites it is on the one that is lowest at a charge of +1, by 0.25 and 0.58 eV in PBEsol. Its other charges were started only there, and on another site its levels may differ.", "Only the nearest neighbours are listed, so longer bonds may be left out.", "In such a compound of Ti, HSE06's gap may be too wide as well as too narrow, and the levels' depths err with it.", "The remaining notes are on the crystal's structure and ground state.", "The gap in r²SCAN is typically 20 to 30% too narrow, by our tests."], "caution": "Some of these results are doubtful; see the notes after them.", "structure": {"cell": {"a": 5.75, "c": 4.173}, "sites": [["Ba", "2c", 0.5, 0, 0], ["Hf", "1a", 0, 0, 0.4912], ["Ti", "1b", 0.5, 0.5, 0.529], ["O", "1a", 0, 0, 0.9874], ["O", "1b", 0.5, 0.5, 0.9613], ["O", "4d", 0.257, 0.257, 0.4826]], "relaxed_in": "r²SCAN", "starting_structure": "a calculated one, made by putting other elements into a structure from the Materials Project or the Crystallography Open Database and relaxing it with the learned potential PET-OMat"}, "values": {"host_band_gap_eV": 4.05, "stable_charges": [1, 0], "further_charges_may_be_stable": true, "transition_levels": [{"charges": "+1/0", "above_valence_band_eV": 3.42, "below_conduction_band_eV": 0.64}]}, "ground_state": {"method": "r²SCAN", "program": "our DFT code", "energy_above_hull_meV_per_atom": 2, "magnetic_order": "none"}, "notes_on_the_results": {"notes": ["VASP then ran HSE06 on two of the defect's structures and on the perfect cell, with the atoms held. Those are the states that were stable in r²SCAN or might become so, and the hybrid hasn't tested any other charge. The valence-band top is the perfect cell's highest level, moved by r²SCAN's step from its k-point to the true top, and the gap of 4.1 eV is HSE06's by our DFT code. These values leave out spin–orbit coupling, which hardly changes the ground state's gap.", "As the Fermi level rises through the gap, the defect's charge goes from +1 to 0. (+1/0) lies 3.42 eV above the valence-band top and 0.64 eV below the conduction-band bottom. No negative state was found to be stable in the gap (but no starting structure put a second electron into the first one's distortion).", "Counting from the valence-band top, the study from r²SCAN's energies, in the same gap, has (+1/0) at 3.48 eV. That study's energy at a charge of 0 isn't plain r²SCAN's, whose self-interaction tends to spread a carrier. The trapped electron's energy is taken from its orbital, as calculated in the same structure without that carrier.", "At a charge of +1, it has 2 Ti at 2.26 to 2.38 Å and 4 Ba at 2.86 Å, where O had 2 Ti at 1.80 to 2.37 Å and 4 Ba at 2.88 Å. At a charge of 0, with one unpaired electron and 82% of the atoms' spin on one Ti, it has 2 Ti at 2.18 to 2.34 Å and 4 Ba at 2.87 Å, where O had 2 Ti at 1.80 to 2.37 Å and 4 Ba at 2.88 Å.", "With self-interaction taken out, the study in r²SCAN traps an electron 0.57 eV from the conduction-band bottom, at a charge of 0. Methods can differ by half an eV or more on such a carrier, even on one structure.", "At a charge of −1 the extra electrons spread widely from each of the search's usual starting structures that settled in PBEsol, whose conduction band lies too low. So two distorted starting structures were relaxed again at a k-point where that band lies 0.33 eV higher. None gave a settled structure with those electrons localised in the gap. A DX centre isn't ruled out."], "on_the_method": {"known_error": "Twenty donors' levels were 0.13 eV from measured ones on average, but the eight deeper than 0.1 eV were 0.3 off and the worst 1.2."}}, "run_times": {"this_property": ["Our DFT code, r²SCAN single point (10 atoms, 72 k-points): 6 s on 4 vCPUs (AMD EPYC 9R45).", "Our DFT code, HSE06 single point with band energies (10 atoms, 64 k-points, bands at 1 k-point): 40 s on 16 vCPUs (AMD EPYC).", "Our DFT code, r²SCAN single point with band energies (10 atoms, 175 k-points, bands at 4 k-points): 6 s on 4 vCPUs (AMD EPYC 9R45).", "Our DFT code, r²SCAN DFPT Γ-point phonons, permittivity and Born charges with their ground state (10 atoms, 175 k-points, further k-points of its own for the field's response): 68 s on 4 vCPUs (AMD EPYC 9R45).", "pydefect, finite-size charge corrections, 13 runs: 2 to 3 s each on 4 vCPUs, summing to 33 s.", "Its runs, timed or not, include those on the perfect crystal, and the semilocal search for the defect's structures."]}}